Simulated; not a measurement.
{"formula": "PdCuZnGa", "space_group": "F-43m", "property": "Bader charges", "method": {"name": "r²SCAN, with Bader's analysis of the density", "program": "our DFT code", "known_error": "In our tests on over 100 crystals, our DFT code's and VASP's mean charges of an element differed by 0.01 e in the median, and by about 0.3 e at most, in perchlorates, where our DFT code's match a calculation with all the electrons."}, "notes": ["A Bader charge is not an oxidation state: in a salt it's usually smaller, and in an alloy it also counts how the atoms share the space.", "Our own script averages the atoms' charges, and gives any maximum of the density on a bond between two like atoms of a non-metal or metalloid to those atoms.", "Electrons between the atoms, as in an electride, count as an atom's unless the density has a maximum there."], "values": {"mean_charges_e": {"Pd": -0.71, "Cu": -0.04, "Zn": 0.39, "Ga": 0.37}, "mean_basin_volumes_Å3": {"Pd": 17.2, "Cu": 12.5, "Zn": 11.6, "Ga": 12.9}}, "structure": {"cell": {"a": 6.008}, "sites": [["Pd", "4a", 0, 0, 0], ["Cu", "4b", 0.5, 0.5, 0.5], ["Zn", "4c", 0.25, 0.25, 0.25], ["Ga", "4d", 0.75, 0.75, 0.75]], "relaxed_in": "r²SCAN", "starting_structure": "a calculated one from the Open Quantum Materials Database"}, "ground_state": {"method": "r²SCAN", "program": "our DFT code", "energy_above_hull_meV_per_atom": 47, "magnetic_order": "none"}, "run_times": {"this_property": ["Our DFT code, r²SCAN single point with Bader charges (4 atoms, 16×16×16 k-mesh): 13 s on 4 vCPUs (AMD EPYC)."]}}